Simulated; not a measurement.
{"formula": "Hf3ZrO8", "space_group": "P1", "property": "point defect", "of": {"defect": "O vacancy", "site": ["O", "1a", 0.3373, 0.6371, 0.6027]}, "method": {"name": "r²SCAN supercell at one k-point, searched from several starting structures in PBEsol, corrected for its size, and set against HSE06's band edges", "program": "VASP 6.6.1, with our DFT code for the band edges and the permittivity, and pydefect 0.10.1 for the correction", "known_error": "Seven anion vacancies' levels were 0.6 eV from measured ones on average; formation energies were 0.5 eV off for Schottky and Frenkel pairs, nearly all in halides, and a like calculation of neutral oxygen vacancies was 0.8 eV off."}, "notes": ["The remaining notes are on the crystal's structure and ground state.", "The gap in r²SCAN is typically 20 to 30% too narrow, by our tests."], "caution": "Some of these results are doubtful; see the notes after them.", "structure": {"cell": {"a": 5.041, "b": 5.069, "c": 5.256, "alpha": 90.09, "beta": 90.01, "gamma": 90.15}, "sites": [["Hf", "1a", 0, 0, 0], ["Hf", "1a", 0, 0.5007, 0.4353], ["Hf", "1a", 0.5346, 0.5004, 0.9356], ["Zr", "1a", 0.5329, 0.0008, 0.4989], ["O", "1a", 0.1954, 0.1417, 0.3358], ["O", "1a", 0.2008, 0.6429, 0.1035], ["O", "1a", 0.3369, 0.1406, 0.8374], ["O", "1a", 0.3373, 0.6371, 0.6027], ["O", "1a", 0.7301, 0.2514, 0.1981], ["O", "1a", 0.7312, 0.7498, 0.2353], ["O", "1a", 0.8069, 0.2504, 0.7001], ["O", "1a", 0.8076, 0.7491, 0.7367]], "relaxed_in": "r²SCAN", "starting_structure": "an ordered model of a disordered alloy, made by putting other elements into a structure from the Materials Project or the Crystallography Open Database and relaxing it with the learned potential PET-OMat"}, "values": {"host_band_gap_eV": 5.78, "stable_charges": [2, 1, 0], "further_charges_may_be_stable": true, "transition_levels": [{"charges": "+2/+1", "above_valence_band_eV": 3.52, "below_conduction_band_eV": 2.26}, {"charges": "+1/0", "above_valence_band_eV": 4.04, "below_conduction_band_eV": 1.74}], "formation_energy_with_fermi_level_at_valence_band_top_eV": {"+2": -6.25, "+1": -2.73, "0": 1.32}, "formation_energy_with_fermi_level_in_mid_gap_eV": -0.47, "growth_for_these_energies": {"favours_the_defect": "most", "chemical_potentials_from_elements_at_0_K_eV": {"O": -5.42}, "in_equilibrium_with": ["the phases into which the crystal would decompose, in its place", "solid HfO₂ from the Materials Project", "solid ZrO (structure by analogy)"]}, "opposite_growth": {"chemical_potentials_from_elements_at_0_K_eV": {"O": -1.1}, "in_equilibrium_with": ["the phases into which the crystal would decompose, in its place", "O₂ gas at 1000 K and 1 bar"], "adds_to_formation_energy_eV": 4.32}, "unpaired_electrons": {"+2": 0, "+1": 1, "0": 0}, "capture_of_a_carrier": {"charge_before": 1, "captures": "hole", "zero_phonon_line_eV": 3.52, "relaxation_energy_eV": 1.04, "mean_phonon_energy_meV": 51, "huang_rhys_factor": 20.6, "classical_barrier_to_nonradiative_capture_eV": 1.47, "emission_peak_if_radiative_eV": 2.48, "emission_width_at_300_K_eV": 0.62}}, "ground_state": {"method": "r²SCAN", "program": "our DFT code", "energy_above_hull_meV_per_atom": 20, "magnetic_order": "none"}, "repeats": [{"of": "the study of a defect", "report": ["With r²SCAN, our DFT code recomputed the charge states that are stable or nearly so, on VASP's structures, with its own PAW files and elemental energies. The conditions of growth, the permittivity and HSE06's shift of the band edges weren't recomputed. Our DFT code's orbitals weren't examined, so VASP's runs decide which states count, and which of them move with a band edge. VASP's values are in brackets. Counting from the valence-band top, it has (+2/+1) at 3.54 eV (3.52 eV); (+1/0) at 4.04 eV (4.04 eV); (0/−2) at 5.04 eV (5.02 eV); (−2/−3) at 5.11 eV (5.10 eV); (−3/−4) at 5.37 eV (5.38 eV). The defect's formation energy in mid-gap is −0.49 eV (−0.47 eV), and its emission peaks at 2.52 eV (2.48 eV). The band is 0.62 eV wide (0.62 eV) at 300 K, but that keeps the phonons' energy from VASP's forces. The light is that of the transition that was picked from VASP's levels, and its relaxation is 1.02 eV (1.04 eV).", "The repeat doesn't remove any doubt that the notes give."], "run_times": {"this_calculation": ["Our DFT code, r²SCAN single point, 9 runs (1 k-point): from 29 s (96 atoms) to 76 s (95 atoms, spin-polarised, charged cell) on 4 vCPUs (AMD EPYC), summing to 7.3 min.", "pydefect, finite-size charge corrections, 7 runs: 2 to 3 s each on 4 vCPUs (AMD EPYC), summing to 16 s.", "Our DFT code, r²SCAN single point with band energies (12 atoms, 128 k-points, bands at 26 k-points): 20 s on 4 vCPUs (AMD EPYC).", "Together these used 32 vCPU-minutes."]}}], "notes_on_the_results": {"notes": ["Charges from +2 to −4 were calculated, in a supercell of 96 atoms whose images lie 10.5 Å apart. There, at one mean-value k-point, away from Γ, VASP relaxed 18 defect structures with PBEsol, and then, with r²SCAN, the best at each charge that the defect held. A relaxation stops, often at its first step in the second functional, once it is predicted to gain under 4 meV more in the first or 8 meV in the second, and that gain is counted. One that runs out of steps may have up to 50 meV left. The size correction (after Kumagai and Oba) uses a static permittivity of 20 to 25 by axis. Of three sites it is on the one that is lowest at a charge of +2, by 0.07 and 0.08 eV in PBEsol. Its other charges were started only there, and on another site its levels may differ. Of the eight sites that O has, only three were calculated.", "Aligned by the mean electrostatic potential, HSE06's valence-band top lies 0.72 eV below r²SCAN's, and its conduction-band bottom 0.43 eV above r²SCAN's, whose gap is 4.63 eV with the supercell's settings. These values leave out spin–orbit coupling, which narrows the ground state's gap by 0.03 eV. Unless it is said below, a deep level stays put while those edges move, so its depth changes by that edge's shift.", "At a charge of +2, its 2 nearest Hf (at first 2.03 to 2.13 Å away) move about 0.25 Å outwards, and its nearest Zr (at first 2.16 Å away) moves about 0.2 Å outwards. At a charge of +1, with one unpaired electron and 64% of the atoms' spin on two Hf and one Zr, its 2 nearest Hf (at first 2.03 to 2.13 Å away) move about 0.15 Å outwards, and its nearest Zr (at first 2.16 Å away) moves about 0.1 Å outwards. At a charge of 0, its 2 nearest Hf (at first 2.03 to 2.13 Å away) move by under 0.05 Å on average, and its nearest Zr (at first 2.16 Å away) moves by under 0.05 Å on average. At a charge of −2, its 2 nearest Hf (at first 2.03 to 2.13 Å away) move about 0.1 Å inwards, and its nearest Zr (at first 2.16 Å away) moves about 0.35 Å inwards. At a charge of −3, with one unpaired electron and 51% of the atoms' spin on one Zr, its 2 nearest Hf (at first 2.03 to 2.13 Å away) move about 0.15 Å inwards, and its nearest Zr (at first 2.16 Å away) moves about 0.55 Å inwards.", "These energies put the crystal 20 meV per atom above its competing phases of other formulas, which is within the functional's error, so it is taken as level with them, which narrows the chemical potentials' range or fixes them.", "At a charge of +1 the defect can capture a hole from the valence-band top, which frees 3.52 eV. The atoms then move, by 3.2 amu^½ Å in mass-weighted distance, and give 1.04 eV to phonons, so the emission peaks at 2.48 eV. Of that relaxation, 0.29 eV is the correction for the cell's size, mostly for the ions' polarisation beyond it. The motion and its forces are only those within the cell. By the forces that set off that motion, the phonons' mean energy is 51 meV, and so the Huang–Rhys factor is 21. That makes the band 0.54 eV wide at half its height in the cold, and 0.62 eV at 300 K. The two states' parabolas cross 1.5 eV up, which is the classical barrier to capture without light. Any error in HSE06's gap passes into these energies. Stiff modes rule the phonons' mean energy, so the Huang–Rhys factor is a lower bound. The hole is taken from its band's edge, though by this method it first traps itself in this crystal, by 0.54 eV, which would lower the zero-phonon line by as much. In our tests in GaN, this method's emission peaks were 0.15 to 0.9 eV too low.", "At a charge of −2, but for the move of the conduction-band bottom to HSE06's, electrons are bound hardly more deeply than in the perfect crystal, if at all, and may lie on the host. So that charge isn't counted. A charge more negative than −2 would be unusual for this defect, and isn't counted. Its last electrons may be trapped on the host's atoms beside it. Whether a charge more negative than 0 is stable isn't known, since that turns on an energy that this method can't give.", "These numbers aren't settled, and are only for information. With the Fermi level at the valence-band top, the formation energy came out at 6.36 eV at a charge of −1, 11.35 eV at −2, 16.45 eV at −3 and 21.83 eV at −4. Counted from the valence-band top, the runs put the level (0/−2) at 5.02 eV, the level (−2/−3) at 5.10 eV and the level (−3/−4) at 5.38 eV.", "O₂ is taken as no richer than at 1000 K and 1 bar, and all else is at 0 K. With the Fermi level less than 3.12 eV above the valence-band top its energy is below zero, so it would form until it had pushed the Fermi level back.", "HSE06 often makes so wide a gap too narrow, by a few tenths of an eV or, in the widest, by over 2 eV, so levels may lie further from one edge or both than is given, and one just inside the true gap may be missed. The edges' error also passes into the formation energies of charged states, and of those with a shallow or localised carrier."]}, "run_times": {"this_property": ["Our DFT code, r²SCAN single point (12 atoms, 90 k-points): 11 s on 4 vCPUs (AMD EPYC).", "Our DFT code, HSE06 single point with band energies (12 atoms, 36 k-points, bands at 2 k-points): 37 s on 16 vCPUs (AMD EPYC).", "Our DFT code, r²SCAN single point with band energies (12 atoms, 128 k-points, bands at 4 k-points): 13 s on 4 vCPUs (AMD EPYC).", "Our DFT code, r²SCAN DFPT Γ-point phonons, permittivity and Born charges with their ground state (12 atoms, 90 k-points, 90-point k-mesh for the density and further k-points of its own for the field's response): 76 s on 16 vCPUs (Intel Xeon).", "pydefect, finite-size charge corrections, 24 runs: 2 to 3 s each on 4 vCPUs, summing to 53 s.", "Its runs, timed or not, include those on the perfect crystal, and any on an element, but not those behind its hull of competing phases."]}}